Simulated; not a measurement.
{"formula": "PbMoO4", "space_group": "I4_1/a", "property": "relaxed structure and ground state", "method": {"name": "PBE0", "program": "dft", "in_general": "The crystal is relaxed with density functional theory in a plane-wave PAW code, using PBE0, a hybrid functional with a quarter of exact exchange, with spin. DFT starts from a learned potential's guess (PET-MAD or PET-OMat) where that lies near the starting structure, and from the starting structure too where the guess goes far. A few collinear magnetic orders are tried wherever a moment survives, and the relaxation keeps the starting symmetry unless such an order lowers it. All this is at 0 K, for perfectly ordered crystals, without zero-point energy, spin–orbit coupling, a Hubbard U or long-range dispersion forces. Here r²SCAN relaxes each crystal first and searches its magnetic orders. PBE0 then relaxes it again on a coarser k-mesh, and its energy is corrected to the usual mesh by the change that r²SCAN shows between the two. In HSE06, where we tested it, that leaves an error of about 2 meV per atom in an insulator, and up to 20 in a metal. Where both functionals give a crystal no moments and a gap of over 0.15 eV, and r²SCAN shows that the coarser mesh displaces its structure, that is corrected in the same way.", "caveats": ["Spin–orbit coupling, which is left out, may narrow this gap. In our tests on 186 insulators with lead, pooled over methods from PBE and r²SCAN to hybrids and G₀W₀, it took 0.3 eV off the gap in the median, and up to 1.4."]}, "values": {"volume_Å3_per_atom": 15.13, "density_g_per_cm3": 6.71, "formation_energy_eV_per_atom": -1.794, "band_gap_eV": 4.7, "least_direct_gap_eV": 4.83, "magnetic_order": "none"}, "structure": {"origin_choice": 2, "cell": {"a": 5.466, "c": 12.157}, "sites": [["Pb", "4a", 0, 0.25, 0.125], ["Mo", "4b", 0, 0.25, 0.625], ["O", "16f", 0.134, 0.0169, 0.705]], "relaxed_in": "PBE0", "starting_structure": "a measured one from the Crystallography Open Database", "before_relaxation": {"space_group": "I4_1/a", "origin_choice": 2, "cell": {"a": 5.431, "c": 12.106}, "sites": [["Pb", "4a", 0, 0.25, 0.125], ["Mo", "4b", 0, 0.25, 0.625], ["O", "16f", 0.1366, 0.0148, 0.7061]]}}, "measured": ["Measured at an unlisted temperature: a = 5.431 Å and c = 12.106 Å (Leciejewicz, Zeitschrift für Kristallographie 121, 158, 1965; COD 9008105). The relaxed volume is 1.7% larger. In the measured cell, the relaxed fractional coordinates put every atom within 0.03 Å of its measured place."], "notes_on_the_results": {"notes": ["Relaxed PbMoO₄: space group I4_1/a, 12 atoms in the primitive cell, 15.13 Å³ per atom, 6.71 g/cm³", "Neighbours: Pb has 8 O (4 at 2.63 and 4 at 2.66 Å) [PbO₈ triangular dodecahedron]. Mo has 4 O at 1.76 Å [MoO₄ tetrahedron]. O has 1 Mo at 1.76 Å and 2 Pb at 2.63 and 2.66 Å. The shortest Pb–Mo distance is 3.87 Å.", "Formation energy: −1.794 eV per atom, from fcc Pb (space group Fm-3m), bcc Mo (space group Im-3m) and O₂ molecules.", "Magnetism: no moments.", "r²SCAN had relaxed the crystal to 14.96 Å³ per atom.", "Band gap (PBE0): 4.70 eV, indirect, from a point near k = (0.34, 0.4, 0) to a point near k = (0.48, 0.03, 0). The least direct gap is 4.83 eV, at a point near k = (0.47, 0.02, 0). Spin–orbit coupling, which is left out, may narrow this gap. In our tests on 186 insulators with lead, pooled over methods from PBE and r²SCAN to hybrids and G₀W₀, it took 0.3 eV off the gap in the median, and up to 1.4. On this structure r²SCAN's gap is 3.21 eV, and its least direct gap is 3.34 eV. Here k is in the reciprocal axes of the conventional cell."]}, "run_times": {"this_calculation": ["r²SCAN single point, 3 runs (12 atoms): from 3 s (16 k-points) to 16 s (75 k-points, spin-polarised) on 4 vCPUs (Intel Xeon), summing to 26 s.", "r²SCAN relaxation (12 atoms, 75 k-points, 6 steps): 25 s on 4 vCPUs (Intel Xeon).", "r²SCAN relaxation (12 atoms, 200 k-points, 2 steps): 3 s on one H100 GPU.", "PBE0 relaxation (12 atoms, 16 k-points, 6 steps): 57 s on 16 vCPUs (Intel Xeon).", "r²SCAN single point with band energies, 3 runs (12 atoms, 75 k-points): from 5 s (bands at 15 k-points) to 11 s (bands at 35 k-points) on 4 vCPUs (Intel Xeon), summing to 25 s.", "PBE0 single point with band energies (12 atoms, 32 k-points, bands at 3 k-points): 1.9 min on 16 vCPUs (Intel Xeon).", "Together these used 50 vCPU-minutes and 3 s of an H100."]}}